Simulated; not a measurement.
{"formula": "YCo4Si2", "space_group": "P4_2/mnm", "property": "magnetic moments under pressure", "method": {"name": "r²SCAN, from cells of slightly less and more volume with the shape and atoms relaxed, at 0 K", "program": "dft", "known_error": "In our tests of r²SCAN on three strongly magnetic metals, the net moment's fall with pressure was within 12% of the measured one in two of them, but three times too small in YFe₂, and in 29 crystals whose d ln m/d ln V was 1 or more, another meta-GGA found no magnetic order in half, and typically differed by a factor of two in the rest."}, "notes": ["The remaining notes are on the crystal's structure and ground state.", "r²SCAN puts the magnetic metals Cr, Fe and Co too low in energy beside many of their compounds, so one that has been made can seem unstable, most of all where that element is among its competing phases.", "r²SCAN can give a metal moments that are too large, or that the real one lacks, and can choose the wrong order."], "caution": "Some of these results are doubtful; see the notes after them.", "values": {"log_moment_slope_with_log_volume": 1.63, "hydrostatic_bulk_modulus_GPa": 152}, "structure": {"cell": {"a": 7.037, "c": 3.773}, "sites": [["Y", "2a", 0, 0, 0], ["Co", "8i", 0.1502, 0.5885, 0], ["Si", "4f", 0.2824, 0.2824, 0]], "relaxed_in": "r²SCAN", "starting_structure": "a calculated one from the Alexandria database"}, "ground_state": {"method": "r²SCAN", "program": "dft", "energy_above_hull_meV_per_atom": 122, "magnetic_order": "ferromagnetic", "kind_of_order_is_decided_in_this_method": false}, "notes_on_the_results": {"notes": ["With 2% less and more volume (steps of 0.02 in ln V), and the shape and atoms relaxed, in the same magnetic order, the pressure changes by +3.12 and −2.97 GPa, which is a bulk modulus of 152 GPa. Each 1% of volume changes a by 0.28% and c by 0.44%.", "The integral of the spin density's size, which is 1.00 μB per atom, changes by −3.61% when squeezed and by +2.90% when stretched, so d ln m/d ln V is 1.63. The net moment changes by −0.227 and +0.167 μB per formula unit.", "Its elastic constants didn't settle whether the structure is mechanically stable, and these results are for it with its symmetry kept.", "The remaining notes are on the crystal's structure and ground state.", "The magnetic order is undecided, since the lowest states are too close to rank with confidence."]}, "run_times": {"this_property": ["r²SCAN relaxation in a fixed cell, 7 runs (14 atoms, 450 k-points, spin-polarised): from 9 s (1 step) to 73 s (4 steps) on 16 vCPUs, summing to 3.8 min."]}}